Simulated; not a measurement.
{"material": "ZrO2 with La on 6.25% of the cation sites and compensating vacancies on 1.56% of the O sites, as a (001) film at -1% biaxial strain", "series": ["Fluorite oxides with 2 La on cation sites and 1 anion vacancy, in a cell of 32 formula units, as a (001) film at -1% strain: the host changes", "ZrO2 with 2 X on cation sites and 1 anion vacancy, in a cell of 32 formula units, as a (001) film at -1% strain: the element X changes", "ZrO2 with 2 La on cation sites and 1 anion vacancy, in a cell of 32 formula units, as a (001) film: the strain changes"], "method": "Plane-wave PAW DFT in our DFT code, with static nuclei, in a neutral periodic cell of 32 formula units, Zr30La2O63. Structures were searched with the learned potential PET-MAD, which also proposed the steps, and relaxed on r²SCAN+rVV10's forces at the k-point (¼, ¼, ¼). Values in r²SCAN, PBEsol and LDA are each relaxed again in that functional, on its own lattice, and HSE06's are single points on the r²SCAN+rVV10 structures. Energies, gaps and charges are taken on four k-points that include Γ, after a search for lower electronic states, which also tries spin in the main method, and in the others if the gap is narrow. A gap is between the last filled and the first empty level there, a defect's included. The smooth cutoff is centred at 570 eV, or 510 eV in HSE06. The film is a bulk cell with no surfaces, whose plane is held at this strain from the same composition's stress-free polar phase (positive is tensile). It can stretch and shear out of that plane. The polar phase's long axis is a, its polar and spacer layers alternate along b, and its polar axis is c. Space groups are those of the pure oxides. The starting state was tested for a plateau by relaxing its atoms further, towards 0.001 eV/Å, and then its cell if they moved, and any fall of over 0.5 meV per formula unit was kept. The reversed states and any minimum on a route weren't tested so. The cations are in one fixed quasi-random arrangement. Coordinations are Hoppe's effective ones, with their weighted bond lengths. The dopants' and vacancies' sites aren't searched again in the reversed state, so it can differ in energy. Uniform reversal is a climbing elastic band on which the rows of anions along c are held in step, as is the ions' net shift along a and b. The atoms are otherwise free. A barrier is its top over the starting state. That top wasn't tested for a second unstable direction, so a lower way may lie beside it. The polarisation is half the charge that a reversal moves along c, by Berry phases. Those phases, and the images' and the reversed state's energies, are at (¼, ¼, ¼). The steepest slope is the field along c at which the band's own path would run downhill throughout. Nothing is relaxed in a field, so it only estimates the intrinsic coercive field. Real films switch by nuclei and moving walls, at lower fields. The free path holds no atoms, and its barrier depends on the cell's size. It was searched with PET-MAD, on which its way between the saddles rests. The other methods have only the saddle that is highest in the main one.", "known_errors": ["The checks against measurements give mean differences, for r²SCAN+rVV10 unless another method is named. Our marks were set beforehand. A value's is in brackets, and changes between compositions or stresses have to be within 50% of their size, with 80% going the right way.", "The polarisation by the tetragonal route, against spontaneous ones inferred from Y-doped HfO2 films: 12% off on 3 values (mark 20%). This met our marks.", "That polarisation, against √3 times the remanent one of (111) HfO2 films with Ce, Y or Zr: 2.1 times as large on 5 values (mark 20%); the changes are 46% off; 2 of 2 go the right way. This missed our marks. A remanent value counts only the part of a film that is polar and switches.", "The steepest slope of a uniform reversal's energy against its polarisation, on the route where it's least, against the coercive fields along c of (111) HfO2 films with Ce, Y or Zr: 7.7 times as large on 5 values (mark 50%). This missed our marks. Films switch by nuclei and moving walls.", "Barriers have no measured values. Other dopants weren't checked, nor the effects of vacancies or strain.", "VASP's r²SCAN+rVV10 differs by 4% on 22 barriers (of 74 meV per formula unit on average).", "In undoped crystals, on 24 barriers (of 106 meV per formula unit on average), the differences from the RPA are 5% for r²SCAN+rVV10, 7% for r²SCAN, 5% for PBEsol, 9% for LDA and 12% for HSE06.", "The free path is searched twice, the second time harder, and the lower sound one is kept. ", "Our DFT code warns that the Berry phases' mesh is coarse, but 2×2×4 k-points changed 15 polarisations by 0.3% at most.", "Another quasi-random arrangement of the dopants changed 48 uniform barriers by 11% on average, and 37 meV per formula unit at most."], "doubts": ["Some of these results are doubtful; see the notes after them."], "starting_state": {"r²SCAN+rVV10": {"a_b_c_A": [5.247, 5.036, 5.164], "angles_deg": [89.8, 89.9, 90.0], "volume_per_cation_site_A3": 34.11, "by_element": {"La": {"coordination": 6.6, "bond_A": 2.389, "bader_charge_e": 2.14}, "Zr": {"coordination": 6.6, "bond_A": 2.137, "bader_charge_e": 2.68}, "O": {"coordination": 3.3, "bond_A": 2.142, "bader_charge_e": -1.34}}, "mean_anion_shifts_from_fluorite_A": {"tetragonal_along_a": 0.345, "polar_along_c": 0.284, "antipolar_along_c": 0.28}, "mean_stress_in_the_plane_GPa": -4.2}, "gap_eV": {"r²SCAN+rVV10": 3.88, "HSE06": 4.94}}, "uniform_reversal": {"by the tetragonal structure": {"motion": "The threefold oxygens go back through their fluorite sites, and the same layers end polar.", "no_band_to_a_reversed_state": "In r²SCAN+rVV10 the reversed state relaxed to a structure nearer to the tetragonal phase. It ended 0.21 Å rms from the pure tetragonal phase, with 1 atom over 0.7 Å from its sites, and 11% of the way to the antipolar phase.", "barrier_to_the_tetragonal_phase_meV_per_formula_unit": {"r²SCAN+rVV10": 28.9, "HSE06": 24.9}, "r²SCAN+rVV10": {"tetragonal_minimum": "yes", "anions'_mean_travel_against_the_cations_A": 0.264, "effective_charge_of_an_anion_over_that_travel_e": -2.0, "images": {"charge_switched_uC_per_cm2": [0.0, 6.0, 12.4, 19.8, 27.3, 38.2, 48.7], "energy_meV_per_formula_unit": [0.0, 5.6, 16.2, 25.6, 28.9, 23.9, 17.7], "largest_force_left_eV_per_A": 0.05}}, "top": {"r²SCAN+rVV10": {"a_b_c_A": [5.247, 5.036, 5.169], "angles_deg": [89.7, 89.1, 90.0], "volume_per_cation_site_A3": 34.14, "by_element": {"La": {"coordination": 7.5, "bond_A": 2.419, "bader_charge_e": 2.14}, "Zr": {"coordination": 6.4, "bond_A": 2.132, "bader_charge_e": 2.69}, "O": {"coordination": 3.2, "bond_A": 2.14, "bader_charge_e": -1.35}}, "mean_anion_shifts_from_fluorite_A": {"tetragonal_along_a": 0.295, "polar_along_c": 0.131, "antipolar_along_c": 0.118}, "mean_stress_in_the_plane_GPa": -4.6}, "gap_eV": {"r²SCAN+rVV10": 4.21, "HSE06": 5.32}}}, "with the layers changing roles": {"motion": "The spacer layers turn polar as the polar ones turn into spacers. Halfway is the Pbcn structure, or the tetragonal one where the antipolar shift vanishes.", "barrier_meV_per_formula_unit": {"r²SCAN+rVV10": 39.7, "r²SCAN": 33.0, "PBEsol": 29.3, "HSE06": 35.2}, "polarisation_uC_per_cm2": {"r²SCAN+rVV10": 47.4, "r²SCAN": 39.1, "PBEsol": 40.5}, "steepest_slope_as_a_field_there_and_back_MV_per_cm": {"r²SCAN+rVV10": [8.8, 2.1], "r²SCAN": [8.2, 2.2], "PBEsol": [8.0, 1.9]}, "reversed_state's_energy_meV_per_formula_unit": {"r²SCAN+rVV10": 33.4, "r²SCAN": 27.6, "PBEsol": 25.7}, "antipolar_shift_near_halfway_A": {"r²SCAN+rVV10": 0.04, "r²SCAN": 0.05, "PBEsol": 0.04}, "r²SCAN+rVV10": {"anions'_mean_travel_against_the_cations_A": 0.51, "effective_charge_of_an_anion_over_that_travel_e": -2.01, "images": {"charge_switched_uC_per_cm2": [0.0, 3.2, 6.6, 10.2, 14.1, 18.0, 22.1, 26.7, 31.9, 36.1, 41.0, 46.8, 53.5, 59.1, 63.8, 68.0, 72.3, 76.2, 80.2, 84.3, 88.0, 91.4, 94.8], "energy_meV_per_formula_unit": [0.0, 1.5, 5.6, 11.9, 19.1, 25.8, 31.2, 34.6, 35.6, 35.1, 33.1, 31.0, 31.6, 34.4, 37.2, 39.3, 39.7, 38.7, 37.2, 35.7, 34.6, 33.9, 33.4], "largest_force_left_eV_per_A": 0.08}}, "top": {"r²SCAN+rVV10": {"a_b_c_A": [5.247, 5.036, 5.168], "angles_deg": [90.0, 91.2, 90.0], "volume_per_cation_site_A3": 34.13, "by_element": {"La": {"coordination": 7.1, "bond_A": 2.388, "bader_charge_e": 2.13}, "Zr": {"coordination": 6.4, "bond_A": 2.133, "bader_charge_e": 2.69}, "O": {"coordination": 3.2, "bond_A": 2.14, "bader_charge_e": -1.35}}, "mean_anion_shifts_from_fluorite_A": {"tetragonal_along_a": 0.289, "polar_along_c": -0.101, "antipolar_along_c": 0.119}, "mean_stress_in_the_plane_GPa": -5.0}, "gap_eV": {"r²SCAN+rVV10": 4.0, "HSE06": 5.1}}}, "across the cation planes": {"motion": "The threefold oxygens go on through a plane of cations, by the Pbcm structure. That moves charge the opposite way to the other two routes.", "barrier_meV_per_formula_unit": {"r²SCAN+rVV10": 122.0, "r²SCAN": 131.2, "PBEsol": 124.9, "LDA": 125.9, "HSE06": 148.3}, "polarisation_uC_per_cm2": {"r²SCAN+rVV10": 64.5, "r²SCAN": 65.7, "PBEsol": 65.2, "LDA": 65.9}, "steepest_slope_as_a_field_there_and_back_MV_per_cm": {"r²SCAN+rVV10": [14.7, 13.7], "r²SCAN": [15.2, 14.4], "PBEsol": [15.1, 14.3], "LDA": [15.9, 14.9]}, "reversed_state's_energy_meV_per_formula_unit": {"r²SCAN+rVV10": 4.8, "r²SCAN": 5.0, "PBEsol": 4.2, "LDA": 4.0}, "r²SCAN+rVV10": {"anions'_mean_travel_against_the_cations_A": 0.699, "effective_charge_of_an_anion_over_that_travel_e": -2.0, "images": {"charge_switched_uC_per_cm2": [0.0, 7.8, 17.6, 30.0, 45.9, 63.9, 81.7, 97.4, 110.9, 121.4, 129.0], "energy_meV_per_formula_unit": [0.0, 7.3, 35.1, 70.9, 106.2, 121.9, 108.2, 74.5, 35.5, 11.4, 4.8], "largest_force_left_eV_per_A": 0.05}}, "top": {"r²SCAN+rVV10": {"a_b_c_A": [5.247, 5.036, 5.091], "angles_deg": [90.7, 90.0, 90.0], "volume_per_cation_site_A3": 33.63, "by_element": {"La": {"coordination": 6.5, "bond_A": 2.406, "bader_charge_e": 2.13}, "Zr": {"coordination": 6.1, "bond_A": 2.121, "bader_charge_e": 2.67}, "O": {"coordination": 3.0, "bond_A": 2.116, "bader_charge_e": -1.34}}, "mean_anion_shifts_from_fluorite_A": {"tetragonal_along_a": 0.356, "polar_along_c": 0.623, "antipolar_along_c": 0.621}, "mean_stress_in_the_plane_GPa": -3.0}, "gap_eV": {"r²SCAN+rVV10": 3.78, "HSE06": 4.84}}}}, "easiest_uniform_route": {"r²SCAN+rVV10": "with the layers changing roles", "r²SCAN": "with the layers changing roles", "PBEsol": "with the layers changing roles", "HSE06": "with the layers changing roles"}, "lowest_free_path_found": {"search": "PET-MAD relaxed 8 paths, towards 2 reversed states. The one that was kept, by its r²SCAN+rVV10 top, began as the route across the cation planes, taken by single rows of oxygen. It has 10 high summits in PET-MAD, of which r²SCAN+rVV10 refined 1.", "barrier_meV_per_formula_unit": {"r²SCAN+rVV10": 31.0, "r²SCAN": 30.5, "PBEsol": 28.8, "LDA": 32.0, "HSE06": 32.3}, "PET-MAD": {"deepest_well_on_the_way_under_both_polar_states_meV_per_formula_unit": 12}, "r²SCAN+rVV10": {"barrier_eV_per_cell": 0.99, "barrier_over_the_lowest_uniform_one": 0.78, "rows_of_oxygen_at_the_top": {"under a fifth of the way": 0, "on their way": 3, "over four fifths of the way": 5}}, "top": {"r²SCAN+rVV10": {"a_b_c_A": [5.247, 5.036, 5.182], "angles_deg": [92.5, 90.4, 90.0], "volume_per_cation_site_A3": 34.2, "by_element": {"La": {"coordination": 6.6, "bond_A": 2.39, "bader_charge_e": 2.14}, "Zr": {"coordination": 6.5, "bond_A": 2.135, "bader_charge_e": 2.68}, "O": {"coordination": 3.3, "bond_A": 2.138, "bader_charge_e": -1.34}}, "mean_anion_shifts_from_fluorite_A": {"tetragonal_along_a": 0.285, "polar_along_c": 0.871, "antipolar_along_c": 0.869}, "mean_stress_in_the_plane_GPa": -3.8}, "gap_eV": {"r²SCAN+rVV10": 3.98, "HSE06": 5.05}}}, "changes": {"from": "ZrO2 with La on 6.25% of the cation sites and compensating vacancies on 1.56% of the O sites, as a (001) film at 0% biaxial strain", "the barrier to uniform reversal with the layers changing roles, in meV per formula unit": {"r²SCAN+rVV10": 7.3, "r²SCAN": 0.2, "PBEsol": -1.1, "HSE06": 4.8, "methods_agree_on_the_sign": "too close to tell among these, but there is no value in LDA", "note": "The other case's record lists a doubt on this."}, "the barrier to uniform reversal across the cation planes, in meV per formula unit": {"r²SCAN+rVV10": -4.3, "r²SCAN": -6.5, "PBEsol": -4.2, "LDA": -1.0, "HSE06": -7.4, "methods_agree_on_the_sign": "too close to tell"}, "the barrier on the lowest free path found, in meV per formula unit": {"r²SCAN+rVV10": 4.9, "r²SCAN": 5.6, "LDA": 12.8, "HSE06": 8.1, "methods_agree_on_the_sign": "yes among these, but there is no value in PBEsol", "note": "The other case's record lists a doubt on this. The two paths lead to different reversed states, by different routes, which the methods can rank differently."}, "the polarisation that reverses across the cation planes, in μC/cm²": {"r²SCAN+rVV10": -1.0, "r²SCAN": -1.3, "PBEsol": -0.7, "LDA": 0.0, "methods_agree_on_the_sign": "too close to tell"}}, "r²SCAN+rVV10_structure_at_the_top_with_the_layers_changing_roles": {"cell_A": [[10.494, 0.0, 0.0], [0.0, 10.072, 0.0], [-0.212, -0.005, 10.334]], "fractional_positions": {"La": "0.9995 0.9944 0.0292; 0.2509 0.4949 0.2629", "Zr": "0.0056 0.0024 0.5243; 0.9870 0.2578 0.2808; 0.9940 0.2600 0.7777; 0.0009 0.5051 0.0159; 0.0163 0.4927 0.5252; 0.9882 0.7539 0.2814; 0.9926 0.7525 0.7668; 0.2380 0.9960 0.2856; 0.2392 0.9892 0.7717; 0.2422 0.2298 0.0009; 0.2652 0.2565 0.5282; 0.2412 0.4974 0.7822; 0.2624 0.7643 0.0316; 0.2616 0.7523 0.5250; 0.5022 0.0136 0.0292; 0.5131 0.9997 0.5314; 0.5008 0.2458 0.2825; 0.4932 0.2618 0.7806; 0.5065 0.5223 0.0086; 0.5102 0.5030 0.5256; 0.4961 0.7665 0.2809; 0.4899 0.7664 0.7789; 0.7452 0.0054 0.2750; 0.7462 0.9917 0.7760; 0.7526 0.2459 0.0173; 0.7585 0.2542 0.5295; 0.7323 0.5004 0.2736; 0.7448 0.4949 0.7738; 0.7559 0.7510 0.0178; 0.7601 0.7518 0.5197", "O": "0.1624 0.1172 0.1388; 0.0835 0.1079 0.3738; 0.1711 0.1083 0.6216; 0.1118 0.1240 0.8767; 0.0852 0.3635 0.1434; 0.1382 0.3580 0.4085; 0.1104 0.3660 0.6545; 0.1393 0.3709 0.9004; 0.1632 0.6041 0.0891; 0.0896 0.6157 0.3832; 0.1726 0.6101 0.6271; 0.0806 0.6000 0.8555; 0.1207 0.8485 0.1630; 0.1442 0.8707 0.4087; 0.1033 0.8704 0.6500; 0.1445 0.8569 0.8913; 0.4018 0.1755 0.1191; 0.3411 0.1442 0.3757; 0.4226 0.1468 0.6279; 0.3523 0.1303 0.8726; 0.4027 0.3790 0.4035; 0.3585 0.3898 0.6546; 0.3851 0.3814 0.9135; 0.4088 0.6491 0.1301; 0.3492 0.6532 0.3840; 0.4236 0.6467 0.6289; 0.3500 0.6374 0.8816; 0.3581 0.9048 0.1503; 0.3965 0.8939 0.4019; 0.3582 0.8871 0.6514; 0.3906 0.8863 0.9047; 0.6410 0.1370 0.1462; 0.5971 0.1116 0.3897; 0.6678 0.1119 0.6349; 0.6010 0.1317 0.8925; 0.5449 0.4004 0.1597; 0.6486 0.3637 0.3938; 0.6063 0.3657 0.6471; 0.6374 0.3823 0.9008; 0.6577 0.6216 0.1247; 0.5885 0.6155 0.3781; 0.6731 0.6047 0.6209; 0.6031 0.6310 0.8737; 0.5989 0.8862 0.1523; 0.6457 0.8698 0.3991; 0.6082 0.8661 0.6523; 0.6365 0.8836 0.9053; 0.8810 0.1395 0.1536; 0.8432 0.1338 0.3988; 0.9173 0.1391 0.6397; 0.8480 0.1290 0.8879; 0.8260 0.3866 0.1449; 0.8922 0.3878 0.4012; 0.8604 0.3844 0.6530; 0.8878 0.3716 0.9015; 0.9152 0.6440 0.1249; 0.8337 0.6432 0.3679; 0.9184 0.6422 0.6160; 0.8454 0.6232 0.8848; 0.8426 0.8749 0.1566; 0.8949 0.8839 0.4002; 0.8536 0.8857 0.6438; 0.8794 0.8649 0.8862"}}, "notes_on_the_results": {"doubts": ["In LDA, the reversed state of the route with the layers changing roles relaxed to a structure nearer to the tetragonal phase. It ended 0.16 Å rms from the pure tetragonal phase, with 0 atoms over 0.7 Å from its sites, and 10% of the way to the polar phase."]}, "run_times": ["tighter r²SCAN+rVV10 relaxations of the phases in our DFT code, 6 runs (95 atoms): 51 to 99 s each on 8 vCPUs (AMD EPYC, AMD EPYC 9755, Intel Xeon 6975P-C).", "one route's r²SCAN+rVV10 relaxations and elastic bands in our DFT code, with starts and steps from PET-MAD, 3 runs (95 atoms): 788 to 2,427 s each on 8 vCPUs (AMD EPYC 9755, Intel Xeon 6975P-C).", "a search for paths with PET-MAD, and its r²SCAN+rVV10 saddles in our DFT code, 2 runs (95 atoms): 991 to 1,197 s each on 16 vCPUs (Intel Xeon 6975P-C).", "r²SCAN+rVV10 single points in our DFT code, with a search for lower electronic states and Bader charges (95 atoms): 1,629 s on 8 vCPUs (AMD EPYC 9755).", "the phases, bands and saddle relaxed again in r²SCAN, in our DFT code, with steps from PET-MAD (95 atoms): 1,748 s on 8 vCPUs (AMD EPYC 9755).", "tighter r²SCAN relaxations of the phases in our DFT code (95 atoms): 262 s on 8 vCPUs (AMD EPYC 9755).", "r²SCAN single points in our DFT code, with a search for lower electronic states (95 atoms): 646 s on 8 vCPUs (AMD EPYC 9755).", "the phases, bands and saddle relaxed again in PBEsol, in our DFT code, with steps from PET-MAD (95 atoms): 1,318 s on 8 vCPUs (AMD EPYC 9755).", "tighter PBEsol relaxations of the phases in our DFT code (95 atoms): 260 s on 8 vCPUs (AMD EPYC 9755).", "PBEsol single points in our DFT code, with a search for lower electronic states (95 atoms): 158 s on 8 vCPUs (AMD EPYC 9755).", "the phases, bands and saddle relaxed again in LDA, in our DFT code, with steps from PET-MAD (95 atoms): 873 s on 8 vCPUs (AMD EPYC 9755).", "tighter LDA relaxations of the phases in our DFT code (95 atoms): 209 s on 8 vCPUs (AMD EPYC 9755).", "LDA single points in our DFT code, with a search for lower electronic states (95 atoms): 122 s on 8 vCPUs (AMD EPYC 9755).", "HSE06 single points in our DFT code, with a search for lower electronic states, 2 runs (95 atoms): 12 to 60 s each on one H100.", "r²SCAN+rVV10 single points in our DFT code, with a search for lower electronic states and Berry phases (95 atoms): 2,439 s on 8 vCPUs (AMD EPYC 9755).", "r²SCAN single points in our DFT code, with a search for lower electronic states and Berry phases (95 atoms): 1,534 s on 8 vCPUs (AMD EPYC 9755).", "PBEsol single points in our DFT code, with a search for lower electronic states and Berry phases (95 atoms): 665 s on 8 vCPUs (AMD EPYC 9755).", "LDA single points in our DFT code, with a search for lower electronic states and Berry phases (95 atoms): 149 s on 8 vCPUs (AMD EPYC 9755)."]}